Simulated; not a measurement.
{"formula": "VPO4", "space_group": "Pnma", "property": "Bader charges", "method": {"name": "r²SCAN+U (U = 1 eV on V), with Bader's analysis of the density", "program": "our DFT code", "known_error": "In our tests on over 100 crystals, our DFT code's and VASP's mean charges of an element differed by 0.01 e in the median, and by about 0.3 e at most, in perchlorates, where our DFT code's match a calculation with all the electrons."}, "notes": ["A Bader charge is not an oxidation state: in a salt it's usually smaller, and in an alloy it also counts how the atoms share the space.", "Our own script averages the atoms' charges, and gives any maximum of the density on a bond between two like atoms of a non-metal or metalloid to those atoms.", "The remaining notes are on the crystal's structure and ground state.", "In our tests on oxides, the gap in r²SCAN with a U missed measured ones by 0.5 eV on average, and was about as often too wide as too narrow.", "r²SCAN+U can choose the wrong magnetic order, or give one to a crystal that really has none."], "structure": {"cell": {"a": 9.925, "b": 5.793, "c": 4.873}, "sites": [["V", "4c", 0.2321, 0.25, 0.0227], ["P", "4c", 0.4041, 0.25, 0.5899], ["O", "4c", 0.0538, 0.25, 0.8552], ["O", "4c", 0.3762, 0.25, 0.2855], ["O", "8d", 0.1692, 0.5451, 0.2396]], "relaxed_in": "r²SCAN+U (U = 1 eV on V)", "starting_structure": "a calculated one from the Alexandria database"}, "values": {"mean_charges_e": {"V": 2.04, "P": 3.88, "O": -1.48}, "mean_basin_volumes_Å3": {"V": 8.3, "P": 2.7, "O": 14.7}}, "ground_state": {"method": "r²SCAN+U", "program": "our DFT code", "energy_above_hull_meV_per_atom": 38, "magnetic_order": "antiferromagnetic"}, "notes_on_the_results": {"notes": ["The remaining notes are on the crystal's structure and ground state.", "The crystal lies 38 meV per atom above another structure of this formula, a measured one (COD 8103857) in space group Cmcm."]}, "run_times": {"this_property": ["Our DFT code, r²SCAN+U single point with Bader charges (24 atoms, 144 k-points, spin-polarised): 50 s on 16 vCPUs (AMD EPYC)."]}}